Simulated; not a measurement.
{"material": "amorphous SiO₂/largely crystalline HfO₂ with an oxide layer of 50% Mo and 50% Y", "family": "dipole layers between amorphous silica and largely crystalline hafnia", "design": {"dopant": "Y", "codopant": "Mo", "share": 50}, "added_cations_1e14_per_cm2": {"Mo": 3.63, "Y": 3.63}, "method": "Learned potentials made this structure. NEP89 quenched the two films, and PET-MAD relaxed them, and then, with every mass set to 25 u, melted the middle of the stack at 5000 K, held it at 3200 K for 4.5 ps, cooled it to 1400 K in 9 ps and then to 100 K, and relaxed it. r²SCAN at 500 eV (PAW, Γ point, dipole correction) then relaxed it for up to 12 steps, towards 0.12 eV/Å. Atoms tagged 0 stayed where the potentials put them, and those tagged 2 moved as one body. The undoped stacks' and crystalline oxides' values were calculated beforehand in the DFT code, with the same PAW files. A threshold shift is the vacuum step of a blank, which is the same stack with a layer of HfO₂, less this stack's.", "check_against_measurements": "This method missed its check: for six elements, differences between mean shifts were 0.32 V off, where 0.25 was allowed and predicting no change gives 0.44. That supports a large change's direction, and not its size. The other quantities are unchecked. No measured shift was compared for Mo. Measured with Y alone, in other stacks: −0.14 V for 0.1 nm of its oxide, and −0.22 V for 0.7 nm (Zheng et al., IEEE Transactions on Electron Devices, 2022).", "limits": "There is no silicon channel, gate metal or fixed charge, and the layer was put at the interface by hand. The potentials have no explicit long-range electrostatics. PET-MAD's energies favour large dipoles more than r²SCAN's do, so it probably exaggerates differences between layers. The slab's free faces can set its gap. The melt's height is fixed by an assumed volume for each oxide, which the added thickness mostly repeats.", "note": "This is one small glass. Its step scatters from glass to glass by 0.6 to 1.2 V, depending on the layer, so only the mean of many is a prediction. A state's shares are as the DFT code divides it among the atoms, and another division would give other shares.", "zero_of_the_shifts": "The blank only adds HfO₂ to HfO₂, which should shift nothing, yet its vacuum step lies 0.26 ± 0.05 V from that of the stack with no layer, for an unknown cause. So the zero of these shifts is unsure by about that much, and those from the blank were mostly more negative than the measured ones. This layer's mean shift is negative from the blank and positive from the stack with no layer, so the calculation doesn't show which way it moves a threshold.", "threshold_shift_of_all_cells_V": {"mean": -0.226, "standard_error": 0.074, "cells": 128, "mean_from_the_stack_with_no_layer": 0.039}, "r2SCAN": {"vacuum_step_hafnia_less_silica_eV": -1.74, "slab_gap_eV": 2.625, "highest_filled_state_shares": {"O": 0.95, "Si": 0.03, "Hf": 0.0, "Mo": 0.0, "Y": 0.02}, "lowest_empty_state_shares": {"O": 0.37, "Si": 0.01, "Hf": 0.03, "Mo": 0.59, "Y": 0.01}, "threshold_shift_V": 1.193, "largest_force_left_eV_per_angstrom": 0.1, "dopants": {"Mo": {"effective_coordination_number": 4.45, "oxygen_bond_angstrom": 1.824, "share_of_its_oxygens_on_Si": 0.21, "share_of_its_oxygens_on_Hf": 0.47}, "Y": {"effective_coordination_number": 5.49, "oxygen_bond_angstrom": 2.25, "share_of_its_oxygens_on_Si": 0.15, "share_of_its_oxygens_on_Hf": 0.6}}, "Si_O_Si_bridges": 44, "oxygens_on_one_Si": 8, "O_O_bonds": 0}, "structure_from_the_learned_potentials": {"cell_angstrom": [10.5, 10.5, 30.0], "elements": "O O Si Si O O O O O Si O O O Si Si Si O O Si O Si O O Si O Si O Si O O O O O O O Si Si O Si O Si Si Si O O O Si Si O Si O O O O Si O O Si O O O O O O Si O O O O O Si O Hf O O O O Hf Hf Hf O O O O O Hf O Hf O Hf O O O O Hf Hf O O Hf O O O Hf Hf Hf O O O O Hf O O Hf O O Hf Hf O O O O O O O O Hf O Hf O O O O Hf O O O Hf Hf O Hf O O Hf O O O O O O Mo Mo Y O O O Y Y O O O O Y Mo O O O O O Mo O", "tags": "01011100010100111110101100111011011000000010000101000001101110110101001122121222111121212111222212121112122211222112112212211112111212212221121211111111111111111111111111", "positions_angstrom": [[4.548, 9.423, 6.326], [9.834, 3.485, 9.38], [1.286, 8.733, 8.935], [0.274, 2.244, 9.884], [3.942, 8.035, 13.851], [4.519, 3.855, 10.052], [8.358, 1.677, 8.496], [8.595, 7.397, 7.79], [8.01, 4.345, 7.602], [4.172, 5.444, 10.044], [7.079, 8.586, 5.837], [9.92, 1.078, 10.649], [4.397, 6.359, 8.713], [4.321, 5.8, 7.217], [3.583, 0.728, 12.443], [10.101, 9.983, 10.743], [6.49, 8.208, 9.568], [6.261, 8.033, 12.329], [1.248, 6.549, 10.473], [0.946, 1.65, 8.478], [8.117, 7.879, 9.325], [2.76, 8.645, 8.248], [5.945, 1.505, 9.73], [6.429, 7.234, 10.921], [8.089, 6.135, 5.61], [7.242, 4.876, 6.257], [2.302, 10.216, 12.546], [4.468, 2.234, 9.796], [3.89, 5.686, 18.546], [6.336, 0.711, 5.354], [1.123, 9.748, 10.154], [2.576, 5.672, 10.177], [6.229, 2.314, 7.394], [4.25, 7.178, 16.262], [5.24, 6.132, 11.054], [0.662, 1.818, 6.868], [0.393, 9.435, 6.261], [3.767, 2.085, 8.328], [6.037, 2.273, 5.796], [2.039, 2.406, 6.292], [8.977, 3.139, 8.065], [6.831, 1.205, 8.394], [1.35, 8.9, 12.576], [0.237, 0.528, 5.962], [6.647, 10.227, 7.773], [4.456, 2.57, 5.655], [3.451, 2.866, 6.911], [5.265, 8.841, 13.321], [1.895, 8.942, 5.819], [1.012, 4.268, 12.005], [9.952, 2.892, 6.783], [6.951, 3.549, 5.285], [3.434, 4.455, 7.193], [9.718, 8.455, 5.667], [8.378, 7.651, 6.202], [3.68, 1.446, 10.968], [1.173, 2.953, 11.036], [3.227, 8.516, 6.674], [4.748, 4.379, 15.659], [2.406, 4.607, 12.701], [10.306, 9.4, 12.252], [3.613, 6.975, 6.346], [4.871, 10.225, 12.6], [0.28, 5.49, 11.188], [6.135, 9.835, 6.276], [7.982, 6.724, 10.544], [0.512, 7.299, 9.112], [1.739, 7.704, 11.513], [0.296, 9.447, 7.874], [5.799, 5.492, 6.651], [9.181, 4.746, 13.91], [8.968, 9.158, 9.914], [1.435, 0.035, 23.186], [5.27, 8.79, 22.706], [1.249, 6.997, 20.996], [0.067, 0.039, 24.658], [3.861, 6.965, 20.877], [9.272, 1.785, 24.286], [1.435, 7.035, 23.184], [9.272, 8.784, 24.288], [7.337, 6.811, 17.386], [9.165, 10.443, 20.834], [6.943, 1.33, 15.085], [6.422, 7.081, 21.072], [5.315, 7.038, 24.664], [7.695, 7.067, 19.457], [8.127, 0.035, 24.714], [4.887, 5.221, 20.598], [2.547, 1.785, 22.902], [10.458, 5.367, 20.502], [6.516, 8.833, 19.217], [9.234, 4.629, 15.602], [0.068, 7.038, 24.659], [8.127, 3.536, 24.713], [4.02, 8.784, 24.29], [6.684, 7.036, 23.191], [5.335, 0.024, 16.897], [0.02, 5.291, 22.701], [10.419, 1.618, 20.566], [7.795, 1.786, 22.902], [6.123, 9.184, 14.668], [3.92, 3.479, 20.481], [0.406, 5.053, 16.832], [1.435, 3.536, 23.185], [5.049, 8.803, 20.574], [8.126, 7.034, 24.715], [5.316, 0.037, 24.663], [7.796, 5.286, 22.901], [1.385, 3.415, 15.878], [5.059, 1.864, 20.657], [7.798, 8.785, 22.902], [5.316, 3.537, 24.665], [4.019, 5.285, 24.291], [1.102, 8.63, 18.926], [8.8, 5.044, 19.414], [4.02, 1.784, 24.291], [7.672, 0.096, 19.446], [10.444, 3.303, 17.839], [0.021, 8.79, 22.702], [5.269, 5.29, 22.707], [0.995, 5.695, 18.704], [0.067, 3.537, 24.657], [2.875, 3.536, 24.713], [9.91, 6.905, 16.705], [8.997, 8.769, 18.952], [7.413, 3.551, 19.12], [6.478, 3.587, 21.014], [6.684, 0.034, 23.191], [3.981, 0.186, 20.497], [6.264, 1.721, 19.066], [0.505, 0.921, 18.66], [2.875, 0.035, 24.713], [2.566, 7.038, 19.303], [0.02, 1.79, 22.7], [2.548, 8.786, 22.898], [1.228, 0.011, 21.005], [9.271, 5.285, 24.287], [6.684, 3.536, 23.191], [5.269, 1.791, 22.707], [5.466, 5.648, 17.143], [3.761, 8.607, 18.966], [2.874, 7.035, 24.712], [10.355, 8.772, 20.574], [2.547, 5.286, 22.9], [2.077, 8.774, 16.491], [0.698, 3.502, 20.934], [0.146, 0.733, 16.043], [10.463, 4.037, 13.254], [1.922, 6.018, 15.663], [2.755, 7.626, 15.344], [8.301, 6.889, 15.624], [2.53, 10.379, 18.954], [6.436, 0.055, 21.101], [8.05, 0.023, 17.31], [3.583, 1.841, 13.603], [3.055, 3.703, 14.459], [10.15, 9.163, 17.127], [6.823, 3.942, 17.25], [6.267, 5.423, 19.152], [9.098, 6.429, 13.974], [8.708, 2.074, 19.62], [6.723, 3.538, 15.141], [6.742, 10.345, 15.988], [6.772, 6.037, 15.223], [2.614, 1.511, 17.346], [7.824, 4.092, 13.434], [1.407, 8.214, 14.05], [9.225, 7.073, 20.822], [0.93, 1.957, 17.019], [8.365, 8.669, 15.591]]}, "structure_after_r2SCAN": {"cell_angstrom": [10.5, 10.5, 30.0], "elements": "O O Si Si O O O O O Si O O O Si Si Si O O Si O Si O O Si O Si O Si O O O O O O O Si Si O Si O Si Si Si O O O Si Si O Si O O O O Si O O Si O O O O O O Si O O O O O Si O Hf O O O O Hf Hf Hf O O O O O Hf O Hf O Hf O O O O Hf Hf O O Hf O O O Hf Hf Hf O O O O Hf O O Hf O O Hf Hf O O O O O O O O Hf O Hf O O O O Hf O O O Hf Hf O Hf O O Hf O O O O O O Mo Mo Y O O O Y Y O O O O Y Mo O O O O O Mo O", "tags": "01011100010100111110101100111011011000000010000101000001101110110101001122121222111121212111222212121112122211222112112212211112111212212221121211111111111111111111111111", "positions_angstrom": [[4.548, 9.423, 6.326], [9.823, 3.465, 9.395], [1.286, 8.733, 8.935], [0.272, 2.219, 9.866], [3.987, 7.811, 13.664], [4.505, 3.815, 10.064], [8.358, 1.677, 8.496], [8.595, 7.397, 7.79], [8.01, 4.345, 7.602], [4.168, 5.406, 10.022], [7.079, 8.586, 5.837], [9.938, 1.063, 10.671], [4.397, 6.359, 8.713], [4.321, 5.8, 7.217], [3.664, 0.591, 12.393], [10.123, 9.966, 10.771], [6.524, 8.169, 9.548], [6.376, 7.908, 12.273], [1.248, 6.519, 10.446], [0.946, 1.65, 8.478], [8.152, 7.859, 9.318], [2.76, 8.645, 8.248], [5.955, 1.503, 9.73], [6.482, 7.139, 10.852], [8.089, 6.135, 5.61], [7.242, 4.876, 6.257], [2.363, 10.117, 12.55], [4.465, 2.198, 9.791], [4.124, 5.28, 18.295], [6.336, 0.711, 5.354], [1.136, 9.739, 10.161], [2.571, 5.652, 10.106], [6.229, 2.314, 7.394], [4.388, 6.858, 16.052], [5.272, 6.068, 11.01], [0.662, 1.818, 6.868], [0.393, 9.435, 6.261], [3.767, 2.085, 8.328], [6.037, 2.273, 5.796], [2.039, 2.406, 6.292], [8.977, 3.139, 8.065], [6.831, 1.205, 8.394], [1.374, 8.83, 12.59], [0.237, 0.528, 5.962], [6.647, 10.227, 7.773], [4.456, 2.57, 5.655], [3.451, 2.866, 6.911], [5.318, 8.66, 13.224], [1.895, 8.942, 5.819], [1.194, 4.197, 11.89], [9.952, 2.892, 6.783], [6.951, 3.549, 5.285], [3.434, 4.455, 7.193], [9.718, 8.455, 5.667], [8.378, 7.651, 6.202], [3.71, 1.34, 10.937], [1.297, 2.903, 10.907], [3.227, 8.516, 6.674], [4.924, 4.112, 15.428], [2.622, 4.541, 12.512], [10.345, 9.38, 12.279], [3.613, 6.975, 6.346], [4.93, 10.059, 12.528], [0.343, 5.416, 11.186], [6.135, 9.835, 6.276], [8.03, 6.646, 10.471], [0.512, 7.299, 9.112], [1.734, 7.658, 11.497], [0.296, 9.447, 7.874], [5.799, 5.492, 6.651], [9.377, 4.44, 13.75], [8.993, 9.125, 9.95], [1.657, -0.382, 22.904], [5.492, 8.372, 22.424], [1.474, 6.575, 20.734], [0.288, -0.378, 24.376], [4.082, 6.558, 20.625], [9.494, 1.368, 24.004], [1.656, 6.618, 22.902], [9.494, 8.366, 24.006], [7.531, 6.47, 17.147], [9.404, 10.052, 20.599], [7.042, 1.014, 14.942], [6.648, 6.67, 20.796], [5.537, 6.621, 24.383], [7.93, 6.677, 19.203], [8.348, -0.382, 24.432], [5.122, 4.818, 20.326], [2.769, 1.368, 22.62], [10.68, 4.954, 20.23], [6.741, 8.443, 18.957], [9.358, 4.277, 15.418], [0.289, 6.621, 24.377], [8.348, 3.119, 24.431], [4.241, 8.367, 24.008], [6.905, 6.618, 22.909], [5.518, -0.264, 16.845], [0.241, 4.874, 22.419], [10.664, 1.202, 20.276], [8.017, 1.368, 22.62], [6.126, 8.904, 14.614], [4.151, 3.083, 20.215], [0.515, 4.705, 16.633], [1.656, 3.118, 22.903], [5.266, 8.412, 20.291], [8.348, 6.617, 24.433], [5.537, -0.38, 24.381], [8.017, 4.869, 22.62], [1.565, 3.139, 15.716], [5.279, 1.465, 20.37], [8.019, 8.368, 22.62], [5.537, 3.12, 24.383], [4.241, 4.868, 24.009], [1.322, 8.193, 18.66], [9.046, 4.659, 19.093], [4.242, 1.367, 24.01], [7.918, -0.279, 19.218], [10.576, 2.903, 17.611], [0.242, 8.372, 22.42], [5.491, 4.873, 22.425], [1.22, 5.286, 18.46], [0.288, 3.12, 24.375], [3.096, 3.119, 24.431], [10.059, 6.6, 16.475], [9.215, 8.41, 18.709], [7.635, 3.158, 18.818], [6.71, 3.191, 20.73], [6.906, -0.383, 22.909], [4.21, -0.202, 20.132], [6.513, 1.348, 18.802], [0.656, 0.433, 18.334], [3.096, -0.382, 24.431], [2.792, 6.625, 19.053], [0.241, 1.373, 22.418], [2.77, 8.368, 22.616], [1.467, -0.405, 20.707], [9.493, 4.868, 24.005], [6.905, 3.119, 22.909], [5.49, 1.374, 22.425], [5.68, 5.304, 16.894], [3.997, 8.173, 18.696], [3.096, 6.618, 24.43], [10.594, 8.376, 20.296], [2.769, 4.868, 22.618], [2.358, 8.579, 16.381], [0.929, 3.089, 20.66], [0.379, 0.412, 15.73], [10.761, 3.834, 13.198], [2.024, 5.776, 15.484], [2.896, 7.387, 15.198], [8.453, 6.611, 15.403], [2.77, 9.941, 18.563], [6.647, -0.344, 20.831], [8.273, -0.288, 17.103], [3.736, 1.703, 13.547], [3.17, 3.591, 14.298], [10.347, 8.895, 16.875], [7.0, 3.57, 16.957], [6.512, 5.023, 18.888], [9.294, 6.114, 13.804], [8.939, 1.694, 19.397], [6.85, 3.219, 14.826], [6.877, 10.044, 15.867], [6.942, 5.732, 14.973], [2.79, 1.217, 17.16], [8.078, 3.746, 13.183], [1.444, 8.109, 14.048], [9.46, 6.666, 20.545], [1.109, 1.612, 16.773], [8.466, 8.393, 15.367]]}, "run_times": ["melt and quench of 2 cells with the learned potential PET-MAD, 64 runs (170 atoms): 2,051 to 5,493 s each on 4 vCPUs (AMD EPYC, Intel Xeon).", "r²SCAN relaxation, 128 runs (170 atoms): 131 to 1,350 s each on 16 vCPUs (AMD EPYC, Intel Xeon).", "HSE06 single point, 4 runs (170 atoms): 487 to 845 s each on 16 vCPUs (AMD EPYC, Intel Xeon)."]}